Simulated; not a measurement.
{"formula": "Mg2ZnMnO4", "space_group": "I-42m", "property": "lattice thermal conductivity", "of": {"temperature_K": 600}, "method": {"name": "the phonons' Boltzmann equation with three-phonon, four-phonon and isotope scattering but none by spins, and wave-like tunnelling between branches, on forces from r²SCAN+U", "program": "The DFT code, phono3py 4.13 and FourPhonon 1.3, with our own scripts for the force constants", "known_error": "In our test of r²SCAN near 300 K on 44 crystals that are bonded in three dimensions, it lay typically 13% above single crystals' measured values and 50% above polycrystals', and one in ten was off by a factor of 2. None of those was a metal or a magnet, or held hydrogen."}, "notes": ["Mg and Zn are ordered here on sites with like surroundings, over which a real sample may mix them at random. The conductivity is the ordered model's. Scattering by disorder is left out, so the disordered alloy's may be several times lower, above all where it mixes unlike masses.", "The conductivity is a mean over directions, for the perfect lattice as it is at 0 K, whether or not that survives to this temperature.", "The force constants were fitted to the forces in 68 randomly displaced supercells, with Born charges found by perturbation theory with PBEsol+U, on the crystal as relaxed in that, with a U of 3.9 eV on Mn.", "The strongest bonds set the cubic forces' share, which says little of a loosely held atom.", "The carriers' medians are weighted by the heat that each mode carries, and that of the free path needn't be the product of the other two. These medians follow whichever modes still carry the heat, so more scattering can raise them.", "Branches are counted from the lowest at each wavevector.", "The phonons' mesh has 1,210 wavevectors, and a listed mode's share of the heat is that of all its equivalent wavevectors together. The modes nearest Γ also stand for the longer waves that the mesh misses, so their shares, and those of the lowest frequencies, depend on the mesh.", "Tunnelling between branches is in the conductivity, and is left out of the shares of the heat and of the medians.", "The heat capacity and the diffusivity too are the vibrations' alone.", "Wavevectors q are in the reciprocal axes of the conventional cell.", "The remaining notes are on the crystal's structure and ground state.", "In our tests on oxides of divalent Mn or Ni, the gap in r²SCAN with a U was mostly too narrow, by up to 1.8 eV.", "r²SCAN+U can choose the wrong magnetic order, or give one to a crystal that really has none."], "structure": {"cell": {"a": 4.617, "c": 9.164}, "sites": [["Mg", "4d", 0, 0.5, 0.25], ["Zn", "2a", 0, 0, 0], ["Mn", "2b", 0, 0, 0.5], ["O", "8i", 0.2429, 0.2429, 0.1294]], "relaxed_in": "r²SCAN+U (U = 1.7 eV on Mn)", "starting_structure": "a calculated one from the Alexandria database"}, "values": {"conductivity_W_per_m_K": 16, "conductivity_by_axis_W_per_m_K": {"a": 18, "b": 18, "c": 13}, "isotopically_pure_conductivity_W_per_m_K": 17, "conductivity_in_100_nm_grains_W_per_m_K": 11, "conductivity_by_axis_within_one_100_nm_grain_W_per_m_K": {"a": 13, "b": 13, "c": 8.0}, "frequency_below_which_heat_is_carried_in_100_nm_grains_cm-1": {"50%": 114, "90%": 257}, "percent_of_heat_by_the_lowest_three_branches_in_100_nm_grains": 58, "lattice_thermal_diffusivity_mm2_per_s": 5.2, "isochoric_heat_capacity_MJ_per_m3_K": 3.16, "heat_carriers": {"median_free_path_nm": 32, "median_speed_km_per_s": 3.8, "median_lifetime_ps": 8.6, "percent_of_heat_capacity_that_carries_half_the_heat": 2.1}, "frequency_below_which_heat_is_carried_cm-1": {"50%": 92, "90%": 236}, "percent_of_heat_by_frequency_cm-1": {"0 to 50": 21, "50 to 100": 36, "100 to 150": 17, "150 to 200": 9, "200 to 250": 10, "250 to 300": 3, "over 300": 4}, "percent_of_heat_by_branch": {"1": 24, "2": 25, "3": 21, "4": 4, "5": 3, "6": 1, "7 to 24": 23}, "modes_that_carry_the_most_heat": [{"branch": 3, "at": "q = (1/11, 0, 1/5)", "equivalent_wavevectors": 8, "frequency_cm-1": 67, "speed_km_per_s": 6.7, "lifetime_ps": 28, "percent_of_heat": 3.6}, {"branch": 2, "at": "q = (1/11, 0, 0)", "equivalent_wavevectors": 4, "frequency_cm-1": 25, "speed_km_per_s": 3.7, "lifetime_ps": 150, "percent_of_heat": 3.1}, {"branch": 1, "at": "q = (1/11, 0, 0)", "equivalent_wavevectors": 4, "frequency_cm-1": 23, "speed_km_per_s": 3.8, "lifetime_ps": 120, "percent_of_heat": 2.6}, {"branch": 3, "at": "q = (1/11, 0, 0)", "equivalent_wavevectors": 4, "frequency_cm-1": 41, "speed_km_per_s": 6.2, "lifetime_ps": 42, "percent_of_heat": 2.5}, {"branch": 3, "at": "q = (1/11, 1/11, 0)", "equivalent_wavevectors": 4, "frequency_cm-1": 64, "speed_km_per_s": 6.6, "lifetime_ps": 34, "percent_of_heat": 1.9}, {"branch": 3, "at": "q = (0, 0, 1/5)", "equivalent_wavevectors": 2, "frequency_cm-1": 46, "speed_km_per_s": 6.2, "lifetime_ps": 46, "percent_of_heat": 1.6}, {"branch": 2, "at": "q = (1/11, 0, 1/5)", "equivalent_wavevectors": 8, "frequency_cm-1": 45, "speed_km_per_s": 4.3, "lifetime_ps": 28, "percent_of_heat": 1.5}, {"branch": 3, "at": "q = (1/11, 1/11, 1/5)", "equivalent_wavevectors": 8, "frequency_cm-1": 89, "speed_km_per_s": 7.0, "lifetime_ps": 12, "percent_of_heat": 1.5}], "heat_capacity_weighted_anharmonic_linewidth_percent_of_frequency": 2.0, "cubic_forces_at_classical_thermal_displacements_percent_of_harmonic": 28, "four_phonon_percent_of_heat_carrying_phonons_scattering": 14, "tunnelling_percent_of_conductivity": 3}, "ground_state": {"method": "r²SCAN+U", "program": "dft", "energy_above_hull_meV_per_atom": 82, "magnetic_order": "antiferromagnetic"}, "notes_on_the_results": {"notes": ["The forces are those of the antiferromagnetic state that was calculated, at 0 K. Its spins then have less symmetry than the crystal, so the fit averages the force constants over their domains, and misses the harmonic forces by 0.8%. Heat that the spins carry is left out, and so is their scattering of phonons. That scattering would lower the lattice's part, above all where the spins are disordered. In our test at 300 K, MnF₂, MnO and MnTe, and NiO and Fe₂O₃ with a U, came out at 0.7 to 1.4 times their measured conductivities, but Cr₂O₃ at 3.4 times.", "The conductivity would be 17% higher without four-phonon scattering, and 4% lower in the relaxation-time approximation.", "Our own correction for the longest sound waves, which phono3py's mesh samples poorly, gives 9% of the conductivity.", "The grains' walls are taken to scatter every phonon. The conductivity in grains includes 0.47 W/(m K) of tunnelling, which was calculated again with the walls' scattering added to the modes' widths. The values by axis within one grain include tunnelling.", "By the fitted force constants, the lowest optical mode at Γ is 166 cm⁻¹, moving the atoms mostly along c, with 48% of its kinetic energy on Mn and 46% on Zn; and the lowest mode of the waves that double the cell, at q = (1/2, 1/2, 0), is 99 cm⁻¹, moving the atoms mostly perpendicular to c, with 47% of its kinetic energy on Zn, 38% on Mn and 15% on O. A mode can be low because its atoms are heavy, so these shares needn't show which atom is held most loosely.", "A separate calculation of its harmonic spectrum, by frozen waves, found no imaginary mode at its own wavevectors."]}, "run_times": {"this_property": ["Drawing of randomly displaced supercells: 2 s on 4 vCPUs (AMD EPYC).", "r²SCAN+U single point, 72 runs (spin-polarised): from 8 s (48 atoms, 12 k-points) to 2.0 min (80 atoms, 18 k-points) on 16 vCPUs, summing to 37 min.", "PBEsol+U single point, 2 runs (16 atoms, spin-polarised): 19 s (48 k-points) and 33 s (192 k-points) on 4 vCPUs (Intel Xeon).", "PBEsol+U relaxation (16 atoms, 48 k-points, spin-polarised, 5 steps): 42 s on 4 vCPUs (Intel Xeon).", "PBEsol+U single point with band energies (16 atoms, 192 k-points, bands at 76 k-points, spin-polarised): 23 s on 16 vCPUs (Intel Xeon).", "PBEsol+U single point with band energies (16 atoms, 192 k-points, bands at 4 k-points, spin-polarised): 51 s on 4 vCPUs (Intel Xeon).", "PBEsol+U DFPT permittivity and Born charges with their ground state (16 atoms, 128 k-points, further k-points of its own for the field's response, spin-polarised): 75 s on 16 vCPUs (Intel Xeon).", "phono3py and FourPhonon, phonon Boltzmann transport with three-phonon scattering and randomly sampled four-phonon processes, after a fit of force constants to given forces (8 atoms, 1,210 three-phonon q-points): 2.4 min on 16 vCPUs (Intel Xeon).", "Together these used 11 vCPU-hours."]}}